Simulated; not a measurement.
{"formula": "CaNbPd6", "space_group": "P4/mmm", "property": "orbital make-up of the electronic states", "method": {"name": "r²SCAN, with Löwdin's projections of the states", "program": "our DFT code", "known_error": "In our tests on 61 crystals, our DFT code and VASP agreed within 0.05 eV on a centre and 1 point on a share nine times in ten, but another choice of orbitals often changes a share by 10 to 60% of itself, and typically moves a centre by 0.1 eV, or by 0.3 for an early metal's d and 0.7 for a metal's p."}, "notes": ["Our DFT code projects the states on free atoms' orbitals, made orthogonal by Löwdin's method, and our own script averages over energy, so counts and shares are approximate.", "A shell's centre is the mean energy of the middle 80% of its filled states, over all its element's atoms, and its marks are the means around their 10% and 90% points. Its count includes its share of the bonds, so a formally empty shell has one too.", "Energies are from the Fermi level, and states are counted down to −12 eV, or −17 for Nb 4d. A shell may have gaps between its marks, so its centre is a mean and needn't be a level. Weight in a distant band can pull a mark far out, and the centre too.", "Densities of states are of both spins, and are converged to about 5%, except beside narrow peaks and in dips. Those at the Fermi level are averaged over about 0.1 eV, so beside a steep edge they take in its tail.", "The rest of the states lies in shells that aren't named, such as most elements' outer s, or in no orbital, as between the atoms. Most metals' empty p shells aren't projected on, so their neighbours' counts and shares take in part of that weight.", "The empty d shell of Ca is projected on for the shares, and not for the counts.", "The d shell of Ca is wide enough to take in part of the neighbours' states, so its weight at the Fermi level can be too high."], "structure": {"cell": {"a": 4.002, "c": 8.051}, "sites": [["Ca", "1a", 0, 0, 0], ["Nb", "1b", 0, 0, 0.5], ["Pd", "1c", 0.5, 0.5, 0], ["Pd", "1d", 0.5, 0.5, 0.5], ["Pd", "4i", 0, 0.5, 0.268]], "relaxed_in": "r²SCAN", "starting_structure": "a calculated one from the Alexandria database"}, "values": {"filled_shells": {"Nb 4d": {"electrons_per_atom": 4.0, "centre_eV": -3.2, "lower_mark_eV": -5.1, "upper_mark_eV": -0.5}, "Pd 4d": {"electrons_per_atom": 9.3, "centre_eV": -2.86, "lower_mark_eV": -4.7, "upper_mark_eV": -1.1}}, "states_at_the_fermi_level_per_eV_per_atom": 0.21, "mean_states_per_eV_per_atom_in_ranges_from_the_fermi_level": {"−1.5 to 0 eV": 0.92, "−0.3 to 0 eV": 0.47, "0 to 0.3 eV": 0.16, "0 to 1.5 eV": 0.53}, "shares_at_the_fermi_level_percent": {"Nb 4d": 33, "Pd 4d": 23, "Ca 3d": 7, "the rest": 38}, "states_at_the_fermi_level_per_eV_per_atom_of_its_element": {"Ca 3d": 0.11, "Nb 4d": 0.55, "Pd 4d": 0.065}}, "ground_state": {"method": "r²SCAN", "program": "our DFT code", "energy_above_hull_meV_per_atom": 0, "magnetic_order": "none"}, "notes_on_the_results": {"notes": ["Within 1.5 eV of the Fermi level the density of states, per eV and atom and averaged over about 0.1 eV, is highest (1.52) at the lower end of that range. Within 1.5 eV of the Fermi level it is lowest (0.12) at +0.40 eV."]}, "run_times": {"this_property": ["Our DFT code, r²SCAN single point with density of states, 2 runs (8 atoms, 405 k-points, 2,048-point k-mesh for the density of states): 50 to 52 s each on 4 vCPUs (AMD EPYC).", "Of these, the runs added for the analysis of the shells (methods run: r²SCAN) used 3.3 vCPU-minutes.", "Of these, the runs added for the analysis of the Fermi level (methods run: r²SCAN) used 3.5 vCPU-minutes.", "A calculation may also rest on runs that weren't added for it."]}}